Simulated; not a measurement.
{"film": "amorphous In–Ga–Zn oxide (In:Ga:Zn = 2:2:1)", "defect": "one added H", "method": "Plane-wave PAW DFT in VASP 6.6.1, with the potentials In_d, Ga_d_GW, Zn, O and H, at 450 eV, in a periodic amorphous cell of about 72 metal atoms, made self-consistent at the one k-point (¼, ¼, ¼). Each run begins with a rough one in PBEsol, which in a charged cell gives a BRMIX warning, as it starts from neutral atoms. Every run is a single point at a structure that r²SCAN relaxed in our DFT code, in a cell that a learned potential had quenched. A defect's structure is a minimum from a search about one site. It needn't be the lowest there, nor its charge the stable one. The cell has one defect for about 100 O, and a uniform background cancels any charge. Its O are matched to the perfect film's by the least movement, which also names any vacant site, and a distance from the defect is from the nearest of that site and its H. r²SCAN and LAK are meta-GGAs, and HSE06 is a screened hybrid. A quadrupole coupling, as NMR sees it, is C_Q = eQV_zz/h, where V_zz is the largest principal value in size of the electric field gradient at the nucleus, with the atoms at rest and no spin. η is that tensor's asymmetry, from 0 to 1, and near 1 the sign of C_Q means little. Q is 2.85783 for ²H, −25.58 for ¹⁷O, 772 for ¹¹⁵In, 107 for ⁷¹Ga and 122 for ⁶⁷Zn, in mb (Pyykkö, Mol. Phys. 116, 1328, 2018), the last good to 8%. The cores are frozen, so their polarisation is left out. The atoms described are any H, any hydroxyl's O, the nearest metal to any H on metal and, where electrons are trapped, the nearby metal or pair of metals whose spheres gain most s electrons in r²SCAN. Beside an H, those must also match the metals that hold the electrons in our DFT code. If that leaves no O or no metal, the most changed one is added, which is that within 4 Å whose 1s level the defect moves most, up or down. In, Ga and Zn count as bonded to O within 2.65, 2.35 and 2.5 Å, and to H within 2.45, 2.2 and 2.25, and H to O within 1.3.", "film's_making": "The film is modelled by 8 cubic, periodic and stoichiometric cells of 168 atoms, with no surface and no hydrogen of their own. A learned potential cooled each from a melt, at 10 K/ps from 1,900 to 700 K, at no pressure. r²SCAN relaxed the cells to zero pressure, though a cube keeps a shear stress of about 1 GPa, and aged them: it put a vacancy (neutral, and +2) or a proton at each O, or a hydride beside each metal atom, relaxed, undid that and relaxed again, and kept any form that was over 0.04 eV lower with no O–O or metal–metal bond. A wider search can still find lower ones. A sputtered or ALD film isn't made so, and its structure may differ.", "known_errors": "Against PySCF's r²SCAN with all electrons in 11 small molecules, the gradients at In, Ga and Zn were on average 10 to 12% too small with the usual potentials, and 2 to 4% with semicore ones, which free the next s and p shells. With either they were about 4% too small at O, and 3% too large at H. In four cells of amorphous InGaZnO₄, semicore potentials raised In's by 10%, Ga's by 9% and Zn's by 4%. No value here is corrected for that. In five defects' cells with the usual potentials, a cutoff of 600 eV or four k-points moved an element's in r²SCAN by under 1% on average. No larger cell was tried, and no second code has repeated a film.", "lab_check": "Against seven measured couplings of Zn, Ga and O in crystalline oxides and hydroxides, r²SCAN's median miss was 20%, which misses our bar of 15%, LAK's 20% and HSE06's 18%. r²SCAN's were 20 to 26% too small at three Ga, 43% at the one Zn, and up to 17% too large at three O. With semicore potentials, which we tried afterwards, its median miss was 18%. We found none at In or H, or in a film.", "series": "Quadrupole couplings: added H atoms in amorphous In–Ga–Zn oxide (In:Ga:Zn = 2:2:1)", "cell": {"name": "cell 4, site 142", "atoms_with_no_defect": "In28 Ga28 Zn14 O98", "side_Å": 13.07, "film's_density_g/cm³": 5.88}, "charge": "+1", "hydrogen_is": "a hydroxyl", "atoms_within_4_Å_of_the_defect_or_described_below,_by_their_numbers_in_this_cell,_xyz_in_Å": "H 168: 0.00 0.00 0.00; O 146: 0.11 -0.58 0.77; O 82: 0.93 1.82 -0.18; Ga 35: -0.62 -2.29 0.57; In 2: 2.26 0.20 1.01; Zn 67: -1.89 -0.16 2.02; O 142: -1.36 1.78 1.73; Ga 36: -0.45 2.78 0.53; O 97: 2.60 -1.15 -0.54; O 81: -2.34 -1.79 1.06; O 86: 1.46 -0.03 -2.94; O 94: -0.56 -3.09 -1.08; In 3: 1.40 2.11 -2.20; O 138: 1.71 1.51 2.57; O 95: -0.07 -3.07 2.16; O 147: -0.90 0.02 3.70; O 78: -0.42 2.14 -3.16; O 85: -2.74 -1.57 -2.41; O 144: 2.84 -1.70 2.20; Ga 28: -1.25 -2.56 -2.78", "nuclei": [{"nucleus": "²H of atom 168", "is": "a hydroxyl's H", "neighbours_(and_how_many_O_each_metal_has)": "nearest O at 0.973 and 2.05 Å; its O has Ga at 1.86 Å (4 O), In at 2.31 Å (6 O), Zn at 2.39 Å (5 O)", "C_Q_MHz": {"r²SCAN": 0.275, "LAK": 0.274, "HSE06": 0.276}, "η": {"r²SCAN": 0.05, "LAK": 0.05, "HSE06": 0.05}}, {"nucleus": "¹⁷O of atom 146", "is": "a hydroxyl's O", "neighbours_(and_how_many_O_each_metal_has)": "Ga at 1.86 Å (4 O), In at 2.31 Å (6 O), Zn at 2.39 Å (5 O); H at 0.973 Å", "from_the_defect_Å": 0.97, "in_the_perfect_film": "Ga at 1.80 Å (4 O), Zn at 2.06 Å (5 O), In at 2.09 Å (6 O)", "moved_from_there_Å": 0.22, "in_the_perfect_film_in_r²SCAN": {"C_Q_MHz": 4.83, "η": 0.77}, "C_Q_MHz": {"r²SCAN": -6.03, "LAK": -6.23, "HSE06": -6.05}, "η": {"r²SCAN": 0.83, "LAK": 0.77, "HSE06": 0.85}}, {"nucleus": "⁷¹Ga of atom 35", "is": "the most changed metal within 4 Å", "neighbours": "O at 1.83, 1.86, 1.86 and 1.86 Å; nearest metal Zn at 2.87 Å", "from_the_defect_Å": 2.44, "in_the_perfect_film": "O at 1.80, 1.86, 1.88 and 1.89 Å; nearest metal Zn at 2.72 Å", "moved_from_there_Å": 0.11, "in_the_perfect_film_in_r²SCAN": {"C_Q_MHz": -17.1, "η": 0.57}, "C_Q_MHz": {"r²SCAN": -12.6, "LAK": -12.7, "HSE06": -13.1}, "η": {"r²SCAN": 0.25, "LAK": 0.26, "HSE06": 0.26}}], "other_atoms_within_4_Å": {"columns": "the atom (and its neighbours), its distance from the defect in Å, C_Q in MHz in the perfect film in r²SCAN, the same here in r²SCAN, LAK and HSE06, and η here in r²SCAN", "rows": ["O 82 (In2Ga, was In2GaZn) 2.05 4.50 4.33 4.02 4.55 0.79", "In 2 (6 O) 2.49 349 300 296 313 0.74", "Zn 67 (5 O) 2.76 -16.7 -21.3 -21.6 -22.1 0.74", "O 142 (Ga2Zn) 2.83 3.63 3.76 3.51 3.92 0.78", "Ga 36 (4 O) 2.87 24.2 21.4 21.6 22.4 0.23", "O 97 (In3) 2.89 4.28 4.37 3.97 4.63 0.37", "O 81 (Ga2Zn) 3.13 5.15 5.40 4.99 5.62 0.43", "O 86 (In2Ga) 3.28 -4.42 -4.38 -4.14 -4.51 0.94", "O 94 (InGa2) 3.32 4.92 4.93 4.63 5.08 0.86", "In 3 (6 O) 3.36 275 256 254 269 0.81", "O 138 (In2GaZn) 3.43 -2.54 3.10 2.96 3.16 0.84", "O 95 (InGa2) 3.76 6.68 6.67 6.29 6.88 0.44", "O 147 (Ga2Zn) 3.81 5.15 5.04 4.72 5.22 0.56", "O 78 (InGaZn) 3.84 4.81 4.71 4.31 4.97 0.52", "O 85 (In2Ga) 3.97 6.05 5.96 5.51 6.20 0.37", "O 144 (In2Ga2) 3.97 1.36 -1.37 -1.31 -1.42 0.06", "Ga 28 (4 O) 3.98 -17.7 -19.0 -19.0 -19.7 0.74"]}, "run_times": ["r²SCAN ground state, with core levels and field gradients, in VASP, 2 runs (168 to 169 atoms): 522 to 670 s each on 16 vCPUs (AMD EPYC, Intel Xeon).", "LAK ground state, with core levels and field gradients, in VASP (169 atoms): 1,180 s on 16 vCPUs (AMD EPYC).", "HSE06 ground state, with core levels and field gradients, in VASP (169 atoms): 2,431 s on 16 vCPUs (Intel Xeon)."]}